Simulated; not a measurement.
{"formula": "Sc2NiCuGa4", "space_group": "Amm2", "property": "Bader charges", "method": {"name": "r²SCAN, with Bader's analysis of the density", "program": "our DFT code", "known_error": "In our tests on over 100 crystals, our DFT code's and VASP's mean charges of an element differed by 0.01 e in the median, and by about 0.3 e at most, in perchlorates, where our DFT code's match a calculation with all the electrons."}, "notes": ["A Bader charge is not an oxidation state: in a salt it's usually smaller, and in an alloy it also counts how the atoms share the space.", "Our own script averages the atoms' charges, and gives any maximum of the density on a bond between two like atoms of a non-metal or metalloid to those atoms.", "Electrons between the atoms, as in an electride, count as an atom's unless the density has a maximum there."], "structure": {"cell": {"a": 6.37, "b": 4.07, "c": 9.568}, "sites": [["Sc", "2a", 0, 0, 0], ["Sc", "2b", 0.5, 0, 0.156], ["Ni", "2a", 0, 0, 0.2816], ["Cu", "2b", 0.5, 0, 0.8714], ["Ga", "4c", 0.1973, 0, 0.7103], ["Ga", "4c", 0.2972, 0, 0.4425]], "relaxed_in": "r²SCAN", "starting_structure": "a calculated one from the Open Quantum Materials Database"}, "values": {"mean_charges_e": {"Sc": 1.53, "Ni": -0.87, "Cu": -0.78, "Ga": -0.36}, "mean_basin_volumes_Å3": {"Sc": 11.4, "Ni": 15.8, "Cu": 15.8, "Ga": 17.4}}, "ground_state": {"method": "r²SCAN", "program": "our DFT code", "energy_above_hull_meV_per_atom": 0, "magnetic_order": "none"}, "run_times": {"this_property": ["Our DFT code, r²SCAN single point with Bader charges (8 atoms, 800 k-points): 62 s on 4 vCPUs (AMD EPYC)."]}}